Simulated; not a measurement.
{"formula": "Ag3In2(PO4)3", "space_group": "C2/c", "property": "Bader charges", "method": {"name": "r²SCAN, with Bader's analysis of the density", "program": "our DFT code", "known_error": "In our tests on over 100 crystals, our DFT code's and VASP's mean charges of an element differed by 0.01 e in the median, and by about 0.3 e at most, in perchlorates, where our DFT code's match a calculation with all the electrons."}, "notes": ["A Bader charge is not an oxidation state: in a salt it's usually smaller, and in an alloy it also counts how the atoms share the space.", "Our own script averages the atoms' charges, and gives any maximum of the density on a bond between two like atoms of a non-metal or metalloid to those atoms.", "The remaining notes are on the crystal's structure and ground state.", "r²SCAN puts Cu's and Ag's filled d levels too high, so such a compound's gap is typically 0.8 to 1.5 eV too narrow, and can close."], "structure": {"cell": {"a": 12.635, "b": 12.875, "c": 6.621, "beta": 113.61}, "sites": [["Ag", "4a", 0, 0, 0], ["Ag", "4e", 0, 0.2188, 0.25], ["Ag", "4e", 0, 0.4976, 0.25], ["In", "8f", 0.2276, 0.3439, 0.1533], ["P", "4e", 0, 0.7695, 0.25], ["P", "8f", 0.2401, 0.3986, 0.6371], ["O", "8f", 0.0522, 0.3009, 0.9555], ["O", "8f", 0.0904, 0.1583, 0.7203], ["O", "8f", 0.1386, 0.0727, 0.3344], ["O", "8f", 0.1684, 0.4984, 0.6298], ["O", "8f", 0.1758, 0.3383, 0.4205], ["O", "8f", 0.241, 0.329, 0.8307]], "relaxed_in": "r²SCAN", "starting_structure": "a calculated one from the Materials Project"}, "values": {"mean_charges_e": {"Ag": 0.74, "In": 2.1, "P": 3.87, "O": -1.5}, "mean_basin_volumes_Å3": {"Ag": 18.1, "In": 11.5, "P": 2.8, "O": 13.4}}, "ground_state": {"method": "r²SCAN", "program": "our DFT code", "energy_above_hull_meV_per_atom": 0, "magnetic_order": "none"}, "run_times": {"this_property": ["Our DFT code, r²SCAN single point with Bader charges (40 atoms, 90 k-points): 35 s on 16 vCPUs (AMD EPYC)."]}}